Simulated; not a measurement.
{"formula": "Cd2Nb2O7", "space_group": "Fd-3m", "property": "elastic stiffness", "method": {"name": "r²SCAN, from the stresses under strains of about 1% with the atoms relaxed, at 0 K", "program": "dft", "known_error": "In our tests of r²SCAN on semiconductors and insulators without moments, the bulk modulus was typically 6% from the measured one (167 crystals), and the shear modulus 4%, mostly too high (57)."}, "notes": ["The constants are the independent ones, in Voigt's notation.", "The first three moduli are a polycrystal's, as Hill's means of Reuss's and Voigt's bounds, and they give the sound speeds and the Debye temperature. The hydrostatic bulk modulus is a single crystal's, in the limit of zero pressure. The minimum conductivity is Cahill's estimate of what vibrations alone would carry in the same solid fully disordered, at high temperature, and isn't the crystal's.", "An elastically stable crystal can still have unstable vibrations.", "The remaining notes are on the crystal's structure and ground state.", "The gap in r²SCAN is typically 20 to 30% too narrow, by our tests."], "structure": {"origin_choice": 2, "cell": {"a": 10.389}, "sites": [["Cd", "16c", 0, 0, 0], ["Nb", "16d", 0.5, 0.5, 0.5], ["O", "8a", 0.125, 0.125, 0.125], ["O", "48f", 0.4317, 0.125, 0.125]], "relaxed_in": "r²SCAN", "starting_structure": "a measured one from the Crystallography Open Database"}, "values": {"bulk_modulus_GPa": 165, "shear_modulus_GPa": 86.4, "young_modulus_GPa": 221, "poisson_ratio": 0.28, "elastically_stable": true, "elastic_constants_GPa": {"C11": 273, "C12": 112, "C44": 90.4}, "density_g_per_cm3": 6.19, "hydrostatic_bulk_modulus_GPa": 165, "bulk_modulus_bounds_GPa": [165, 165], "shear_modulus_bounds_GPa": [86.2, 86.5], "universal_anisotropy_index": 0.02, "bulk_over_shear_modulus": 1.92, "young_moduli_along_x_y_z_GPa": [208, 208, 208], "linear_compressibilities_along_x_y_z_per_TPa": [2.01, 2.01, 2.01], "longitudinal_sound_speed_km_per_s": 6.73, "transverse_sound_speed_km_per_s": 3.73, "mean_sound_speed_km_per_s": 4.16, "debye_temperature_K": 530, "minimum_lattice_thermal_conductivity_W_per_m_K": 1.4}, "measured": ["Measured: density 6.2 g/cm³ (cubic).", "Measured: density 6.28 g/cm³ (cubic, 298 K)."], "ground_state": {"method": "r²SCAN", "program": "dft", "energy_above_hull_meV_per_atom": 13, "magnetic_order": "none"}, "run_times": {"this_property": ["r²SCAN relaxation in a fixed cell for the elastic constants, 2 runs (22 atoms, 4×4×4 k-mesh, 4 steps): 20 to 26 s each on 4 vCPUs."]}}